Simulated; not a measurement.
{"formula": "Sr3Ti2O7", "space_group": "I4/mmm", "property": "an insulator's band gap by Slater's half-occupation idea, a semilocal stand-in for GW", "method": {"name": "the DFT-1/2 method, starting from the crystal as relaxed in r²SCAN", "program": "VASP 6.6.1; Quantum ESPRESSO 7.5 for the free atoms' tabulated potentials", "run_in": "PBEsol-1/2", "in_general": "Ferreira, Marques and Teles's method (2008) adds to PBEsol the change in an atom's potential on losing half an electron, cut off to give the widest gap. It is self-consistent, without spin–orbit coupling. Against Tran and Blaha's measured gaps (2017), ours average 0.3 eV too wide for 32 semiconductors (at worst 1.0), and too narrow for five wide-gap oxides (0.5), seven wide-gap halides (1.0), and copper(I) oxide and halides (0.9). Quantum ESPRESSO's atomic code gives that change in the potential, and VASP the levels. Our own scripts trim the change, add it to the PAW data, choose the shells and radii, and find the band edges.", "caveats": ["Its base functional and its rule for d shells were kept here partly because the alternatives overshot measured gaps further, and this crystal may have been among those compared."]}, "structure": {"cell": {"a": 3.902, "c": 20.343}, "sites": [["Sr", "2a", 0, 0, 0], ["Sr", "4e", 0, 0, 0.1843], ["Ti", "4e", 0, 0, 0.4024], ["O", "2b", 0, 0, 0.5], ["O", "4e", 0, 0, 0.3064], ["O", "8g", 0, 0.5, 0.0961]], "relaxed_in": "r²SCAN", "starting_structure": "a measured one from the Crystallography Open Database"}, "values": {"band_gap_in_PBEsol-1/2_in_eV": 3.45, "excess_of_the_least_direct_gap_over_the_band_gap_in_PBEsol-1/2_in_eV": 0.31}, "notes_on_the_results": {"notes": ["Band gap in PBEsol-1/2, by VASP, on the structure that r²SCAN gave: 3.45 eV, indirect, from the zone-boundary point k = (0.5, 0.5, 0) to Γ. The least direct gap is 3.76 eV, at Γ. Here k is in the reciprocal axes of the conventional cell.", "In plain PBEsol, the valence top's projection on the atoms' orbitals is 98% O p. Half an electron was taken from O 2p.", "The radius was scanned on a coarser k-mesh, where plain PBEsol gives a gap of 1.91 eV. With O 2p's potential cut off at 1.24, 1.45 and 1.70 Å, the gap is 3.26, 3.45 and 3.21 eV, so 1.44 Å was taken, at the peak of a curve through those.", "With the correction, the projection is 99% O p at the valence top, and 96% Ti d at the conduction bottom.", "Band gap in r²SCAN itself, by our DFT code in the ground state: 2.35 eV, indirect, from the zone-boundary point k = (0.5, 0.5, 0) to Γ."]}, "run_times": {"this_calculation": ["VASP, PBEsol-1/2 ground state and band-edge search, with the coarser runs that choose the correction (12 atoms, 64 k-points): 2.5 min on 16 vCPUs (AMD EPYC)."]}}